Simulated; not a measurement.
{"film": "amorphous InGaZnO₄ (cooled at 3 K/ps)", "defect": "one or two trapped holes", "method": "Plane-wave PAW DFT in our DFT code, at the one k-point (¼, ¼, ¼) and at the film's own fixed lattice. r²SCAN found the structures, with the middle of a smooth cutoff at 330 eV in the searches and then at 540 eV. HSE06, DD-PBE0 and HISS are single points at those structures, at 510 eV. DD-PBE0 has 1/ε∞ = 0.275 of exact exchange, by the film's calculated ε∞, and HISS is a double range-separated hybrid. An even number of electrons was relaxed without spin, and then tested for a lower magnetic state in r²SCAN, but not in the hybrids. \"HSE06, relaxed\" is no single point, but has each structure converged again in HSE06. At each charge DFT relaxed starting structures about the site. Where a first round of those gave a form of the wanted sort, with an even number of electrons, a learned potential proposed more. The lowest form of that sort was taken, which needn't be the lowest in the cell. Where hops were searched, it then settled, step by step, into any lower minimum that it reaches with its charge kept, either over less than 0.2 eV or, if that minimum is no hop away, by a way no higher than its lowest hop. The film wasn't annealed about it. No atom comes or goes, and charge 0 is the perfect film. At +2 two O are bonded, as a peroxide. The first starts lay within about 3.5 Å of the chosen O, and were followed wherever they relaxed to. At +1 one hole is trapped, within 4.2 Å of the chosen O, and may lie on other atoms. A single hole counts as trapped if two atoms have at least 0.45 of its spin in r²SCAN, by Hirshfeld's moments. r²SCAN tends to spread a hole, and to distort the film too little about it. It may find none where a hybrid would, and the hybrids' single points may bind one too weakly. That, or a missed form, would make the correlation energy U too low. So a hole was also relaxed in HSE06 directly, with the metals pushed back from one O near the defect, and the spin set there. It began from r²SCAN's lowest minimum, or from the form with no hole, and r²SCAN's starts may include its result. In \"HSE06, relaxed\", levels and comparisons between sites take the lower of the two forms, unless that hole went over 4.2 Å away. Where it's over 0.1 eV the lower, those comparisons leave out the other methods' values that involve this charge, as a film's means always do. They leave out those values in every method where HSE06's hole didn't stay at the defect, and r²SCAN's lies over 0.2 eV above one that spread or went elsewhere. A formation energy has the Fermi level at the same method's conduction edge and has Kumagai and Oba's correction for a charge's images. A level (q/q′) is the Fermi level at which those charges' lowest forms tie. Unless they say otherwise, levels are counted from the same method's conduction edge in the perfect cell, with its atoms at rest, so a positive one is in the band. The valence edge is that cell's highest filled level, and a level under it means that the holes would rather be in the band. Two charges' forms may lie at different places, and what is calculated from both then includes the energy of that move. A site that has no such form, as one that traps nothing, has no value. Two sites that lead to one form count once. Each quantity is over the sites that have it in all the methods shown, if there are at least four, and a method that lacks over a fifth of its sites isn't shown. Any groups are by the metals about the defect's anion, or for a level or a filling about the O that was taken out.", "film's_making": "The film is modelled by 8 cubic, periodic and stoichiometric cells of 168 atoms, with no surface and no hydrogen of their own. A learned potential cooled each from a melt, at 3 K/ps from 1,900 to 700 K, at no pressure. r²SCAN relaxed the cells to zero pressure, though a cube keeps a shear stress of about 1 GPa, and aged them: it put a vacancy (neutral, and +2) or a proton at each O, or a hydride beside each metal atom, relaxed, undid that and relaxed again, and kept any form that was over 0.04 eV lower with no O–O or metal–metal bond. A wider search can still find lower ones. A sputtered or ALD film isn't made so, and its structure may differ.", "known_errors": {"levels": "At 30 sites of ten such defects in three compositions, r²SCAN's search was repeated with up to twice the starts and other random shakes. Of their 55 forms, 51 kept their energy within 0.05 eV. The other four differed by 0.3 to 0.5 eV (20 to 35% of r²SCAN's mean gap), two each way, so a search can miss a lower form. In cells four times as large, relaxed again in r²SCAN at the lower cutoff and with no new search, 55 formation energies moved by 0.13 eV, and 39 levels by 0.12 (root mean squares; both about 9% of that gap). Those of charged added O, of two holes and of two trapped electrons moved by up to 0.5. One lone hole spread further there. At the same structures, 16 r²SCAN levels differed in VASP by 0.04 eV, and 47 formation energies by 0.08 (root mean squares; 3 and 6% of that gap). From each method's conduction edge, 27 two-electron levels of added O, and of N, F or Cl in an O's place, lay on average 0.60 eV higher in r²SCAN than in the RPA with G₀W₀'s edge, and 0.42 higher in HSE06 (20 and 14% of G₀W₀'s gap). DD-PBE0's and HISS's differed from the RPA's by 2 and 4% of it (root mean squares)."}, "lab_check": {"levels": "No energy or level of this defect in an amorphous film was compared with a measurement, so those and their trends with composition are unchecked. We found no sound measured energy of a peroxide of In, Ga or Zn. In crystals, the enthalpies of making Li₂O₂, SrO₂ and BaO₂ from their metals' oxides and O₂ were compared with measured ones, at 298 K and with r²SCAN's harmonic modes. HSE06's were too high by 0.29 eV for each added O (a root mean square; 49% of their size), which misses our bar of 0.2 eV, DD-PBE0's by 49%, HISS's by 41% and r²SCAN's by 27%. HSE06's changes between metals were off by 17% of the measured changes, within our bar of 50%. In crystalline β-Ga₂O₃ a spin resonance is put down to a hole that traps itself on one O, though that is disputed. r²SCAN's search found none there, which is a miss. HSE06's direct relaxation was added after that, and so doesn't count, but traps one, with its level 0.14 eV (3% of the gap) over the valence edge. HSE06's gap of amorphous InGaZnO₄ is 21% under measured ones, and DD-PBE0's and HISS's are 8 to 9% over."}, "density_g/cm³": 5.88, "sites": "8 in 8 cells, each an O that was chosen for having the largest share of its cell's highest filled level in r²SCAN", "of_which_are_in_a_lower_form_of_their_cell,_to_which_the_defect_led,_and_needn't_be_typical": 1, "mean_gap_eV": {"r²SCAN": 1.47, "HSE06": 2.6, "DD-PBE0": 3.54, "HISS": 3.52, "HSE06, relaxed": 2.66}, "sites_with_a_form_from_r²SCAN's_search,_by_charge": {"+2": 8, "+1": 7}, "the level (+2/0) from the conduction edge, in eV": {"sites": 8, "mean": {"r²SCAN": -1.43, "HSE06": -1.61, "DD-PBE0": -2.02, "HISS": -2.08, "HSE06, relaxed": -1.64}, "standard_deviation": {"r²SCAN": 0.16, "HSE06": 0.16, "DD-PBE0": 0.16, "HISS": 0.17, "HSE06, relaxed": 0.16}, "least": {"r²SCAN": -1.69, "HSE06": -1.87, "DD-PBE0": -2.28, "HISS": -2.33, "HSE06, relaxed": -1.9}, "most": {"r²SCAN": -1.24, "HSE06": -1.4, "DD-PBE0": -1.82, "HISS": -1.83, "HSE06, relaxed": -1.44}}, "the level (+2/+1) from the conduction edge, in eV": {"sites": 7, "mean": {"HSE06, relaxed": -1.21}, "standard_deviation": {"HSE06, relaxed": 0.36}, "least": {"HSE06, relaxed": -1.76}, "most": {"HSE06, relaxed": -0.73}}, "the level (+1/0) from the conduction edge, in eV": {"sites": 7, "mean": {"HSE06, relaxed": -2.03}, "standard_deviation": {"HSE06, relaxed": 0.1}, "least": {"HSE06, relaxed": -2.23}, "most": {"HSE06, relaxed": -1.9}}, "the level (+2/0) over the valence edge, in eV": {"sites": 8, "mean": {"r²SCAN": 0.04, "HSE06": 0.98, "DD-PBE0": 1.51, "HISS": 1.44, "HSE06, relaxed": 1.02}, "standard_deviation": {"r²SCAN": 0.11, "HSE06": 0.11, "DD-PBE0": 0.12, "HISS": 0.13, "HSE06, relaxed": 0.12}, "least": {"r²SCAN": -0.14, "HSE06": 0.77, "DD-PBE0": 1.3, "HISS": 1.23, "HSE06, relaxed": 0.79}, "most": {"r²SCAN": 0.2, "HSE06": 1.15, "DD-PBE0": 1.68, "HISS": 1.59, "HSE06, relaxed": 1.15}}, "the level (+2/+1) over the valence edge, in eV": {"sites": 7, "mean": {"HSE06, relaxed": 1.44}, "standard_deviation": {"HSE06, relaxed": 0.31}, "least": {"HSE06, relaxed": 0.93}, "most": {"HSE06, relaxed": 1.84}}, "the level (+1/0) over the valence edge, in eV": {"sites": 7, "mean": {"HSE06, relaxed": 0.62}, "standard_deviation": {"HSE06, relaxed": 0.14}, "least": {"HSE06, relaxed": 0.34}, "most": {"HSE06, relaxed": 0.77}}, "the correlation energy U, which is the second electron's level less the first's, in eV": {"sites": 7, "mean": {"HSE06, relaxed": -0.82}, "standard_deviation": {"HSE06, relaxed": 0.41}, "least": {"HSE06, relaxed": -1.5}, "most": {"HSE06, relaxed": -0.28}}, "the formation energy at charge +2, in eV": {"sites": 8, "mean": {"r²SCAN": 2.86, "HSE06": 3.23, "DD-PBE0": 4.05, "HISS": 4.16, "HSE06, relaxed": 3.27}, "standard_deviation": {"r²SCAN": 0.32, "HSE06": 0.32, "DD-PBE0": 0.32, "HISS": 0.33, "HSE06, relaxed": 0.31}, "least": {"r²SCAN": 2.47, "HSE06": 2.81, "DD-PBE0": 3.64, "HISS": 3.66, "HSE06, relaxed": 2.89}, "most": {"r²SCAN": 3.39, "HSE06": 3.75, "DD-PBE0": 4.57, "HISS": 4.65, "HSE06, relaxed": 3.81}}, "the formation energy at charge +1, in eV": {"sites": 7, "mean": {"HSE06, relaxed": 2.03}, "standard_deviation": {"HSE06, relaxed": 0.1}, "least": {"HSE06, relaxed": 1.9}, "most": {"HSE06, relaxed": 2.23}}}